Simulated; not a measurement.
{"material": "Fm-3m Al(111) on Pm-3m HoRh(110)", "family": "joints between two conductors", "design": {"substrate": "HoRh", "film": "Al", "fit": 1}, "method": "One abrupt interface between two stoichiometric slabs in vacuum, at 0 K, with the film strained to the substrate. Indices are on the axes of each space group's standard setting. Each crystal was relaxed beforehand in r²SCAN+rVV10 in VASP. The learned potential PET-MAD ranked its faces and endings, and with D3 chose the arrangement, and but for magnetic metals and some other magnets set the film's thinning and inner displacements and each slab's far face, which DFT holds as they are. r²SCAN+rVV10 in our DFT code (PAW, 480 eV, dipole correction) relaxed up to 6 Å on each side of the interface, and the same atoms of each slab alone, for up to three pairs of endings. The values are those of the pair with the highest work of separation less the cost of its two cuts, which is the potential's less what the bare slabs gain in DFT.", "check_against_measurements": {"summary": "The works were compared with published values for 30 pairs. The 6 pairs of solid elements, whose values rest on estimated surface energies, were 0.27 J/m² off (root mean square), but the 24 of a metal on a carbide, nitride or boride, mostly measured as liquid drops and then raised by 28% (the median by which the solid metals' calculated surface energies exceed their liquids' measured surface tensions), were 1.3 J/m² too high on average, and their differences hardly beat predicting none (1.15 against 1.26 J/m²). The work functions of 41 faces, nearly all of elements, were 0.31 eV off, and 0.11 eV too low on average. Works between other compounds, and the distance, are unchecked. About a fifth of the library was added after this comparison: most of its magnets, ordered alloys and semimetals, every crystal of over 24 atoms, and those with Pr, Nd or a noble gas.", "properties": {"work of separation": {"bar": "missed, with an error in a change of 1.18 J/m², against a bar of 0.45 and 1.44 for predicting no change", "least_change_taken_as_resolved": "1.45 J/m²"}, "contact potential": {"bar": "missed, with an error in a change of 0.41 eV, against a bar of 0.30 and 0.82 for predicting no change", "least_change_taken_as_resolved": "0.45 eV"}}}, "known_limit": "Where our DFT code holds a lanthanide's 4f shell in the core, it uses pslibrary's PAW files with an added f projector. That projector was set by agreement with VASP, so a repeat in VASP isn't wholly independent.", "warnings": ["The 4f electrons of Ho are held in the core, as for a trivalent atom, by pslibrary's PAW files with an added f projector that was set by agreement with VASP.", "Nothing tests how far the two crystals would react in time, or whether this interface could be grown. Other faces, endings or oxygen contents can give very different values."], "substrate": {"formula": "HoRh", "space_group": "Pm-3m", "lattice_lengths_A": [3.374, 3.374, 3.374], "face": "(110)", "cells_in_the_ending": 1, "outer_planes_before_relaxing": "HoRh, HoRh at 2.4 Å", "on_the_relaxed_bare_face": "each element's outermost atom lies at a depth of 0.0 Å for Ho and 0.3 Å for Rh", "bare_work_function_eV": 3.76}, "film": {"formula": "Al", "space_group": "Fm-3m", "lattice_lengths_A": [3.978, 3.978, 3.978], "face": "(111)", "cells_in_the_ending": 1, "outer_planes_before_relaxing": "Al, Al at 2.3 Å", "note": "The lattice lengths are the unstrained crystal's, and the bare levels the strained film's.", "bare_work_function_eV": 4.07}, "fit": "12 cells of Al(111) on 5 of HoRh(110), with [01-1] along [1-1-2], in 80.5 Å² and 122 atoms; the film is strained by +0.0% and −2.1% in the plane and +1.0% along its normal", "values": {"work_of_separation_J_per_m2": 2.66, "shortest_distance_across_A": 2.4, "contact_potential_eV": 0.31}, "standard_errors": {}, "definitions": {"work_of_separation_J_per_m2": "The energy to part the interface into two relaxed slabs, with the film still strained.", "shortest_distance_across_A": "The shortest distance between an atom of the substrate and one of the film.", "contact_potential_eV": "The film's work function less the substrate's, on the bare faces that join."}, "search": ["the learned potential PET-MAD, with D3's dispersion, relaxed 32 placings, and has a work of separation of 2.82 J/m² for this one", "HoRh ends, before relaxing and in one cell of its face, in HoRh, HoRh at 2.4 Å", "the potential has no spin, and was given Y in place of Ho"], "other_endings": [], "bonding": "shortest distance across 2.40 Å (Al–Rh, the film's atom first); contacts within 1.17 times their covalent radii and 0.7 Å of both atoms' shortest: Al–Rh 16.1 per nm² at 2.40–2.95 Å, Al–Ho 14.9 per nm² at 2.88–3.29 Å", "structure": {"cell_A": [[-6.748, 4.772, 0.0], [-3.374, -9.544, 0.0], [0.0, 0.0, 38.4]], "symbols": "Ho Rh Ho Rh Ho Rh Ho Rh Ho Rh Ho Rh Ho Rh Ho Rh Ho Rh Ho Rh Ho Rh Ho Rh Ho Rh Ho Rh Ho Rh Ho Rh Ho Rh Ho Rh Ho Rh Ho Rh Ho Rh Ho Rh Ho Rh Ho Rh Ho Rh Al Al Al Al Al Al Al Al Al Al Al Al Al Al Al Al Al Al Al Al Al Al Al Al Al Al Al Al Al Al Al Al Al Al Al Al Al Al Al Al Al Al Al Al Al Al Al Al Al Al Al Al Al Al Al Al Al Al Al Al Al Al Al Al Al Al Al Al Al Al Al Al", "substrate_atoms": 50, "positions_from_the_learned_potential_A": [[-6.75, -4.77, 7.26], [-5.06, -2.39, 7.53], [-6.75, -2.39, 9.75], [-5.06, -4.77, 9.67], [-6.75, -4.77, 12.17], [-5.06, -2.39, 12.17], [-6.74, -2.38, 14.59], [-5.03, -4.75, 14.64], [-6.76, -4.76, 16.94], [-5.07, -2.23, 17.39], [-6.75, -0.0, 7.26], [-5.06, 2.38, 7.53], [-6.75, 2.38, 9.75], [-5.06, -0.0, 9.67], [-6.75, 0.0, 12.17], [-5.06, 2.39, 12.17], [-6.78, 2.38, 14.52], [-5.05, -0.0, 14.54], [-6.74, 0.05, 16.91], [-5.03, 2.4, 16.72], [-3.37, -4.77, 7.26], [-1.68, -2.39, 7.53], [-3.37, -2.39, 9.75], [-8.44, -0.0, 9.67], [-3.37, -4.77, 12.17], [-1.69, -2.39, 12.17], [-3.37, -2.41, 14.66], [-1.73, -4.79, 14.63], [-3.38, -4.77, 17.17], [-1.56, -2.37, 17.39], [-3.37, -0.0, 7.26], [-5.06, -7.17, 7.53], [-3.37, 2.38, 9.75], [-1.69, -0.0, 9.67], [-3.37, 0.0, 12.17], [-5.06, -7.16, 12.17], [-6.71, -7.15, 14.53], [-1.69, -0.01, 14.59], [-3.4, 0.02, 16.95], [-5.16, -7.21, 17.27], [-6.75, 4.77, 7.26], [-8.43, -2.39, 7.53], [-3.37, -7.16, 9.75], [-8.44, -4.77, 9.67], [0.0, 0.0, 12.17], [-8.44, -2.39, 12.17], [-3.38, -7.14, 14.64], [-8.44, -4.76, 14.55], [-6.73, 4.71, 16.94], [-8.49, -2.47, 17.13], [-4.95, -4.69, 31.14], [-4.02, -3.37, 28.8], [-3.38, -4.83, 26.49], [-4.97, -4.7, 24.17], [-4.07, -3.32, 21.95], [-3.34, -4.87, 20.04], [-4.67, -1.91, 31.14], [-3.74, -0.59, 28.8], [-3.1, -2.05, 26.49], [-4.69, -1.92, 24.17], [-3.74, -0.6, 21.8], [-3.2, -2.17, 19.28], [-4.39, 0.87, 31.14], [-3.46, 2.2, 28.8], [-2.81, 0.73, 26.49], [-4.41, 0.87, 24.17], [-3.5, 2.2, 21.79], [-2.61, 0.88, 19.62], [-7.48, -5.89, 31.14], [-6.55, -4.56, 28.8], [-5.91, -6.03, 26.49], [-7.5, -5.89, 24.17], [-6.59, -4.57, 21.87], [-5.81, -6.02, 19.5], [-7.2, -3.1, 31.14], [-6.27, -1.78, 28.8], [-5.63, -3.24, 26.49], [-7.22, -3.11, 24.17], [-6.29, -1.79, 21.79], [-5.62, -3.35, 19.55], [-6.92, -0.32, 31.14], [-5.99, 1.01, 28.8], [-5.35, -0.46, 26.49], [-6.94, -0.33, 24.17], [-5.97, 1.01, 21.79], [-5.26, -0.49, 19.51], [-6.64, 2.46, 31.14], [-5.71, 3.79, 28.8], [-5.06, 2.32, 26.49], [-6.66, 2.46, 24.17], [-5.73, 3.76, 21.84], [-5.05, 2.29, 19.18], [-9.73, -4.3, 31.14], [-8.8, -2.97, 28.8], [-8.16, -4.44, 26.49], [-9.75, -4.3, 24.17], [-8.84, -2.95, 21.75], [-8.26, -4.44, 19.55], [-2.7, -6.28, 31.14], [-1.77, -4.96, 28.8], [-7.88, -1.65, 26.49], [-2.72, -6.29, 24.17], [-8.45, -0.21, 21.99], [-7.79, -1.61, 19.37], [-2.42, -3.5, 31.14], [-1.49, -2.18, 28.8], [-7.6, 1.13, 26.49], [-2.44, -3.51, 24.17], [-1.54, -2.22, 21.87], [-7.68, 1.09, 19.56], [-2.14, -0.72, 31.14], [-1.21, 0.61, 28.8], [-0.57, -0.86, 26.49], [-2.16, -0.72, 24.17], [-1.2, 0.58, 21.88], [-0.68, -1.0, 19.64], [-5.23, -7.48, 31.14], [-4.3, -6.15, 28.8], [-3.66, -7.62, 26.49], [-5.25, -7.48, 24.17], [-4.37, -6.24, 21.95], [-3.5, -7.45, 19.16]], "relaxed_positions_A": [[-6.75, -4.77, 7.26], [-5.06, -2.39, 7.53], [-6.75, -2.39, 9.75], [-5.06, -4.77, 9.67], [-6.75, -4.77, 12.17], [-5.06, -2.39, 12.17], [-6.73, -2.38, 14.56], [-5.04, -4.76, 14.57], [-6.78, -4.75, 16.9], [-5.31, -2.18, 17.5], [-6.75, -0.0, 7.26], [-5.06, 2.38, 7.53], [-6.75, 2.38, 9.75], [-5.06, -0.0, 9.67], [-6.75, 0.0, 12.17], [-5.06, 2.39, 12.17], [-6.8, 2.4, 14.5], [-5.05, 0.01, 14.49], [-6.77, 0.08, 16.82], [-5.0, 2.42, 16.64], [-3.37, -4.77, 7.26], [-1.68, -2.39, 7.53], [-3.37, -2.39, 9.75], [-8.44, -0.0, 9.67], [-3.37, -4.77, 12.17], [-1.69, -2.39, 12.17], [-3.38, -2.43, 14.63], [-1.74, -4.79, 14.54], [-3.42, -4.8, 17.06], [-1.14, -2.33, 17.63], [-3.37, -0.0, 7.26], [-5.06, -7.17, 7.53], [-3.37, 2.38, 9.75], [-1.69, -0.0, 9.67], [-3.37, 0.0, 12.17], [-5.06, -7.16, 12.17], [-6.71, -7.14, 14.5], [-1.71, 0.0, 14.51], [-3.44, -0.03, 16.86], [-5.29, -7.25, 17.32], [-6.75, 4.77, 7.26], [-8.43, -2.39, 7.53], [-3.37, -7.16, 9.75], [-8.44, -4.77, 9.67], [0.0, 0.0, 12.17], [-8.44, -2.39, 12.17], [-3.39, -7.13, 14.58], [-8.44, -4.75, 14.51], [-6.75, 4.78, 16.86], [-8.5, -2.43, 16.98], [-4.96, -4.72, 31.14], [-4.02, -3.4, 28.81], [-3.38, -4.86, 26.5], [-4.97, -4.73, 24.18], [-4.02, -3.36, 21.93], [-3.27, -4.91, 19.94], [-4.68, -1.94, 31.14], [-3.74, -0.62, 28.81], [-3.1, -2.08, 26.5], [-4.69, -1.95, 24.18], [-3.71, -0.63, 21.81], [-3.16, -2.24, 19.01], [-4.39, 0.84, 31.14], [-3.46, 2.17, 28.81], [-2.82, 0.7, 26.5], [-4.41, 0.84, 24.18], [-3.46, 2.19, 21.79], [-2.65, 0.86, 19.53], [-7.49, -5.92, 31.14], [-6.56, -4.59, 28.81], [-5.91, -6.06, 26.5], [-7.5, -5.92, 24.18], [-6.56, -4.6, 21.89], [-5.84, -6.04, 19.49], [-7.21, -3.13, 31.14], [-6.27, -1.81, 28.81], [-5.63, -3.27, 26.5], [-7.22, -3.14, 24.18], [-6.26, -1.82, 21.81], [-5.56, -3.41, 19.57], [-6.93, -0.35, 31.14], [-5.99, 0.97, 28.81], [-5.35, -0.49, 26.5], [-6.94, -0.36, 24.18], [-5.93, 0.99, 21.82], [-5.2, -0.48, 19.48], [-6.64, 2.43, 31.14], [-5.71, 3.76, 28.81], [-5.07, 2.29, 26.5], [-6.66, 2.43, 24.18], [-5.7, 3.74, 21.86], [-5.13, 2.3, 19.03], [-9.74, -4.33, 31.14], [-8.8, -3.0, 28.81], [-8.16, -4.47, 26.5], [-9.75, -4.33, 24.18], [-8.8, -2.96, 21.74], [-8.26, -4.48, 19.55], [-2.71, -6.32, 31.14], [-1.78, -4.99, 28.81], [-7.88, -1.68, 26.5], [-2.72, -6.32, 24.18], [-8.45, -0.21, 21.98], [-7.67, -1.71, 19.2], [-2.43, -3.53, 31.14], [-1.49, -2.21, 28.81], [-7.6, 1.1, 26.5], [-2.44, -3.54, 24.18], [-1.49, -2.23, 21.9], [-7.6, 1.02, 19.63], [-2.14, -0.75, 31.14], [-1.21, 0.58, 28.81], [-0.57, -0.89, 26.5], [-2.16, -0.76, 24.18], [-1.2, 0.59, 21.87], [-0.64, -0.93, 19.65], [-5.24, -7.51, 31.14], [-4.31, -6.18, 28.81], [-3.66, -7.65, 26.5], [-5.26, -7.52, 24.18], [-4.33, -6.23, 21.94], [-3.48, -7.45, 19.07]], "largest_force_eV_per_A": 0.068}, "run_times": ["structure search with the learned potential PET-MAD and D3 (122 atoms): 182 s on 16 vCPUs (AMD EPYC).", "r²SCAN+rVV10 relaxation of a slab in our DFT code, 3 runs (50 to 122 atoms): 48 to 1,047 s each on 16 vCPUs (AMD EPYC, Intel Xeon).", "r²SCAN+rVV10 single point of a slab in our DFT code, 3 runs (50 to 122 atoms): 13 to 227 s each on 16 vCPUs (AMD EPYC)."]}